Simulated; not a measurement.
{"formula": "ZrSiO4", "space_group": "I4_1/amd", "property": "a dopant's or impurity's charge states, levels and formation energy", "of": {"defect": "Cu on Zr's site"}, "series": ["Guests on Zr's site in ZrSiO4 (I4_1/amd)", "Cu on Zr's site in different crystals"], "results": {"r²SCAN": {"method": {"name": "r²SCAN supercell at one k-point, searched from several starting structures in PBEsol, corrected for its size, and set against HSE06's band edges", "program": "VASP 6.6.1 for the supercells and the alignment of the band edges, and our DFT code for the host's permittivities, gap in HSE06 and competing phases, with our own scripts for the search, the relaxations and the size correction", "known_error": "As it's run here, against 45 measured levels of 3d metals on a site (19 in Si or Ge), this method was 0.21 eV off on average, or 17% of the gap (101% at worst), and mostly too high, where guessing mid-gap is 24% off. Any that it didn't find in the gap (8) count as at its edge. That missed our pass mark, since it often mistook the change from one guest to another. As it's run here, 30 levels of 3d metals were 0.19 eV from measured ones on average, or 22% of their mean depth, and mostly too high. Any that it didn't find in the gap (1) count as at its edge. The tests of the method as it's run here weren't blind: the calculation, and our rules for which values count, were refined after results on those cases had been seen, though nothing was fitted to them. With earlier builds and no larger supercell, a blind test passed our mark on 28 levels of Ti to Cu, nearly all in tetrahedral semiconductors, whose depths were 0.18 eV from measured ones on average (21% of the mean depth), though both in gaps of over 3.5 eV were 0.8 eV too high. Formation energies were checked only for 8 interstitial 3d metals in Si, and were 0.43 eV (16%) from measured ones on average, and mostly too low.", "formation_energies": "They are VASP's, all lowered by 0.09 eV, which is our DFT code's difference from it on single points at a charge of −2, each with its own elements. That is because VASP's PAW files here are lighter. At a charge of +1 the shifted energy still lies about 0.10 eV above our DFT code's."}, "values": {"host_band_gap_in_HSE06_eV": 6.45, "stable_charges": [1, 0, -1, -2, -3], "transition_levels": [{"charges": "+1/0", "above_valence_band_eV": null, "below_conduction_band_eV": null}, {"charges": "0/-1", "above_valence_band_eV": null, "below_conduction_band_eV": null}, {"charges": "-1/-2", "above_valence_band_eV": 2.1, "below_conduction_band_eV": 4.34}, {"charges": "-2/-3", "above_valence_band_eV": 4.89, "below_conduction_band_eV": 1.56}], "formation_energy_with_fermi_level_at_valence_band_top_eV": {"+1": 4.21, "0": null, "-1": 6.06, "-2": 8.17, "-3": 13.05}, "formation_energy_with_fermi_level_in_mid_gap_eV": 1.72, "growth_for_these_energies": {"favours_the_defect": "most", "chemical_potentials_from_elements_at_0_K_eV": {"Cu": -0.47, "Zr": -9.29}, "in_equilibrium_with": ["O₂ gas at 1000 K and 1 bar", "solid CuO from the Materials Project", "solid SiO₂ from the Materials Project"]}, "unpaired_electrons": {"+1": 2, "0": 3, "-1": 2, "-2": 1, "-3": 0}, "capture_of_a_carrier": {"charge_before": -1, "captures": "electron", "zero_phonon_line_eV": 4.34, "relaxation_energy_eV": 0.93, "mean_phonon_energy_meV": 71, "huang_rhys_factor": 13.0, "classical_barrier_to_nonradiative_capture_eV": 3.16, "emission_peak_if_radiative_eV": 3.42, "emission_width_at_300_K_eV": 0.64}, "further_charges_may_be_stable": true}, "bader_charges": {"method": "Bader's partition of r²SCAN's density in our DFT code, on VASP's structures and spins, in units of e. They are usually much smaller than formal charges.", "by_the_cell's_charge": {"+1": {"guest": 1.55, "atom_that_it_replaces": 2.77, "nearest_neighbours": [{"element": "O", "count": 6, "mean_charge": -1.32, "in_the_perfect_crystal": -1.52}]}, "0": {"guest": 1.55, "atom_that_it_replaces": 2.77, "nearest_neighbours": [{"element": "O", "count": 6, "mean_charge": -1.42, "in_the_perfect_crystal": -1.52}]}, "−1": {"guest": 1.55, "atom_that_it_replaces": 2.77, "nearest_neighbours": [{"element": "O", "count": 6, "mean_charge": -1.44, "in_the_perfect_crystal": -1.52}]}, "−2": {"guest": 1.38, "atom_that_it_replaces": 2.77, "nearest_neighbours": [{"element": "O", "count": 6, "mean_charge": -1.51, "in_the_perfect_crystal": -1.52}]}, "−3": {"guest": 0.84, "atom_that_it_replaces": 2.77, "nearest_neighbours": [{"element": "O", "count": 8, "mean_charge": -1.52, "in_the_perfect_crystal": -1.52}]}}}, "second_code": {"method": "Our DFT code repeated the stable states in r²SCAN as single points on VASP's structures and spins, with its own PAW files and its own energies of the elements. It then searched each for a lower electronic state, with the spin free and the atoms held. The structures, the band edges, any change in a larger supercell and any hydrogen-like estimate are taken from the first calculation, so those aren't checked.", "levels_above_valence_band": {"(−1/−2)": {"VASP_eV": 2.1, "dft_eV": 2.15, "difference_as_percent_of_the_gap": 0.7}, "(−2/−3)": {"VASP_eV": 4.89, "dft_eV": 4.94, "difference_as_percent_of_the_gap": 0.8}}, "formation_energy_from_the_elements_in_mid_gap": {"VASP_eV": 10.62, "dft_eV": 10.54, "difference_as_percent": -0.8}, "search_by_charge": {"+1": "It found no state more than 0.05 eV lower.", "0": "It found no state more than 0.05 eV lower.", "−1": "It found no state more than 0.05 eV lower.", "−2": "It found no state more than 0.05 eV lower.", "−3": "It found no state more than 0.05 eV lower."}}, "g0w0": {"method": "Our DFT code ran G₀W₀ from r²SCAN, without spin–orbit coupling, on the host's own cell, with a k-mesh of 3×3×3, and on the defect's closed shells, with the supercell's 96 sites and one k-point. A closed shell's quasiparticle gives the level with the atoms held, and our own code corrects that for the cell's size, taking its charge as a point. VASP's energy of the relaxation that follows is added where an electron leaves, and subtracted where one arrives. A level that takes several electrons at once is the mean of its steps. These levels weren't converged in the cell's size or checked against measurements, and a d or f level can depend strongly on the functional from which G₀W₀ starts.", "host's_gap_eV": 7.19, "levels": {"(−2/−3)": {"r²SCAN's_level_as_percent_of_HSE06's_gap": 76, "doubt": "Our DFT code warned of this quasiparticle, or it mixes several of r²SCAN's orbitals.", "G₀W₀'s_level_above_its_valence_band_eV": 6.75, "as_percent_of_its_gap": 94, "steps": [{"from_charge": -3, "to_charge": -2, "G₀W₀'s_level_with_the_atoms_held_eV": 5.93, "r²SCAN's_relaxation_energy_eV": 0.82}]}}}}, "HSE06": {"method": {"name": "HSE06 supercell at one k-point, with the atoms relaxed from where r²SCAN left them after a search in PBEsol, and corrected for its size", "program": "Our DFT code, after the semilocal runs in VASP 6.6.1, with our own scripts for the search, the relaxations and the size correction", "known_error": "As it's run here, against 45 measured levels of 3d metals on a site (19 in Si or Ge), this method was 0.18 eV off on average, or 16% of the gap (101% at worst), where guessing mid-gap is 24% off. Any that it didn't find in the gap (7) count as at its edge. That missed our pass mark, since it often mistook the change from one guest to another. As it's run here, 30 levels of 3d metals were 0.18 eV from measured ones on average, or 21% of their mean depth. Any that it didn't find in the gap (5) count as at its edge. The tests of the method as it's run here weren't blind: the calculation, and our rules for which values count, were refined after results on those cases had been seen, though nothing was fitted to them."}, "values": {"host_band_gap_eV": 6.46, "stable_charges": [1, -1, -2, -3], "transition_levels": [{"charges": "+1/-1", "above_valence_band_eV": 1.06, "below_conduction_band_eV": 5.4}, {"charges": "-1/-2", "above_valence_band_eV": 1.46, "below_conduction_band_eV": 5.0}, {"charges": "-2/-3", "above_valence_band_eV": 4.95, "below_conduction_band_eV": 1.51}], "capture_of_a_carrier": {"charge_before": -3, "captures": "hole", "zero_phonon_line_eV": 4.95, "relaxation_energy_eV": 1.01, "mean_phonon_energy_meV": 78, "huang_rhys_factor": 12.9, "classical_barrier_to_nonradiative_capture_eV": 3.86, "emission_peak_if_radiative_eV": 3.94, "emission_width_at_300_K_eV": 0.69}, "further_charges_may_be_stable": true}}, "DD-RSH-CAM": {"method": {"name": "DD-RSH-CAM supercell at one k-point, with the atoms relaxed from where r²SCAN left them after a search in PBEsol, and corrected for its size", "program": "Our DFT code, after the semilocal runs in VASP 6.6.1, with our own scripts for the search, the relaxations and the size correction", "known_error": "As it's run here, against 42 measured levels of 3d metals on a site (19 in Si or Ge), this method was 0.23 eV off on average, or 19% of the gap (89% at worst), where guessing mid-gap is 24% off. Any that it didn't find in the gap (7) count as at its edge. That missed our pass mark, since it often mistook the change from one guest to another. It gave no value for 3 more. As it's run here, 27 levels of 3d metals were 0.44 eV from measured ones on average, or 51% of their mean depth. We count that as a miss. Any that it didn't find in the gap (7) count as at its edge. It gave no value for 3 more, which may be the harder ones. The tests of the method as it's run here weren't blind: the calculation, and our rules for which values count, were refined after results on those cases had been seen, though nothing was fitted to them."}, "values": {"host_band_gap_eV": 8.0, "stable_charges": [1, -2, -3], "transition_levels": [{"charges": "+1/-2", "above_valence_band_eV": 2.01, "below_conduction_band_eV": 5.99}, {"charges": "-2/-3", "above_valence_band_eV": 6.8, "below_conduction_band_eV": 1.2}], "further_charges_may_be_stable": true}}}, "formation_energy_from_the_elements_in_mid_gap": {"about": "The guest comes from its element at 0 K, and any atom that it replaces returns to its own, so no compound limits their chemical potentials. The Fermi level is in the middle of HSE06's gap, and each method has its own lowest charge there. The elements have r²SCAN's structures and magnetic orders in each method, but for weak moments and moves worth under 0.05 eV, and any change that r²SCAN found in a larger supercell is added in each. Unless it's noted otherwise, the r²SCAN and rev-vdW-DF2 values are VASP's, shifted by our DFT code's difference from it on single points in r²SCAN. The HSE06 value comes from the same code and supercells as its levels, with no dispersion forces. The rev-vdW-DF2 value comes from single points in VASP on r²SCAN's structures and spins, at each charge within 0.5 eV of the lowest in r²SCAN. HSE06's and rev-vdW-DF2's formation energies haven't been checked against measurements. HSE06's value rests on elemental Zr, and a hybrid is poorly suited to a metal with partly filled d bands.", "r²SCAN": {"program": "VASP, shifted towards our DFT code", "charge": -2, "energy_eV": 10.54}, "HSE06": {"program": "our DFT code", "charge": -2, "energy_eV": 10.11, "by_charge_with_fermi_level_at_valence_band_top_eV": {"+1": 12.98, "−1": 15.1, "−2": 16.56, "−3": 21.51}}, "rev-vdW-DF2": {"program": "VASP, shifted towards our DFT code", "charge": -2, "energy_eV": 10.34}, "agreement": {"on_the_sign": "they agree", "spread_eV": 0.43, "spread_as_percent_of_the_mean_size": 4}}, "explaining_quantities": {"about": "These are for the first supercell, and the charges that came out stable, except those whose energy is only an estimate. Each functional relaxes from the last one's structure, and stops once it's predicted to gain under 8 meV more (16 in r²SCAN, after its first step), so distances may be a few hundredths of an Å off its own minimum, or still the last one's. One k-point can split bonds that should be equal, by as much as 6% for a soft centre in a narrow gap, and so a splitting of that size doesn't show a real distortion. A guest's move off its site may be false too. Orbitals are Kohn–Sham ones at the supercell's one k-point, which misses the band edges, and count from that functional's own valence-band top with no correction for the cell's charge, so they aren't transition levels. The nearest atoms needn't all be bonded.", "host_band_edges_on_r²SCAN's_structure_with_the_mean_potentials_aligned": {"r²SCAN": {"valence_band_top_eV": 0.0, "conduction_band_bottom_eV": 5.23}, "HSE06": {"valence_band_top_eV": -0.82, "conduction_band_bottom_eV": 5.63}}, "host_static_permittivity_in_r²SCAN_principal_values": [11.9, 12.6, 12.6], "r²SCAN": {"moments_and_shares": "within VASP's atomic spheres", "nearest_atoms_of_the_replaced_atom_Å": {"O": [2.13, 2.13, 2.13, 2.13, 2.28, 2.28, 2.28, 2.28]}, "by_charge": {"+1": {"nearest_atoms_Å": {"O": [1.95, 2.0, 2.01, 2.05, 2.06, 2.2, 2.72], "Si": [2.65]}, "guest_off_its_site_Å": 0.43, "largest_move_of_a_host_atom_Å": 0.92, "the_cell's_moment_μB": 2, "moment_on_the_guest_μB": 0.99, "highest_filled_orbital": {"eV": 0.05, "percent_on_the_guest": 0}, "lowest_empty_orbital": {"eV": 0.9, "percent_on_the_guest": 53}}, "0": {"is_settled": false, "nearest_atoms_Å": {"O": [2.02, 2.02, 2.02, 2.03, 2.15, 2.21, 2.79], "Si": [2.68]}, "guest_off_its_site_Å": 0.39, "largest_move_of_a_host_atom_Å": 0.19, "the_cell's_moment_μB": 3, "moment_on_the_guest_μB": 0.98, "highest_filled_orbital": {"eV": 0.11, "percent_on_the_guest": 0}, "lowest_empty_orbital": {"eV": 0.19, "percent_on_the_guest": 0}}, "-1": {"nearest_atoms_Å": {"O": [2.02, 2.02, 2.03, 2.04, 2.16, 2.21, 2.79], "Si": [2.69]}, "guest_off_its_site_Å": 0.37, "largest_move_of_a_host_atom_Å": 0.19, "the_cell's_moment_μB": 2, "moment_on_the_guest_μB": 0.98, "highest_filled_orbital": {"eV": 0.24, "percent_on_the_guest": 0}, "lowest_empty_orbital": {"eV": 0.83, "percent_on_the_guest": 51}}, "-2": {"nearest_atoms_Å": {"O": [2.05, 2.05, 2.12, 2.14, 2.34, 2.37, 2.59, 2.59]}, "guest_off_its_site_Å": 0.13, "largest_move_of_a_host_atom_Å": 0.21, "the_cell's_moment_μB": 1, "moment_on_the_guest_μB": 0.77, "highest_filled_orbital": {"eV": 0.93, "percent_on_the_guest": 67}, "lowest_empty_orbital": {"eV": 2.25, "percent_on_the_guest": 80}}, "-3": {"nearest_atoms_Å": {"O": [2.17, 2.17, 2.18, 2.19, 2.51, 2.52, 2.52, 2.52]}, "guest_off_its_site_Å": 0.01, "largest_move_of_a_host_atom_Å": 0.25, "the_cell's_moment_μB": 0, "highest_filled_orbital": {"eV": 4.75, "percent_on_the_guest": 91}, "lowest_empty_orbital": {"eV": 5.24, "percent_on_the_guest": 0}}}}, "HSE06": {"moments_and_shares": "Hirshfeld's and Voronoi's, in our DFT code", "nearest_atoms_of_the_replaced_atom_Å": {"O": [2.14, 2.14, 2.14, 2.14, 2.27, 2.27, 2.27, 2.27]}, "by_charge": {"+1": {"nearest_atoms_Å": {"O": [1.99, 2.01, 2.02, 2.06, 2.23, 2.73], "Si": [2.63]}, "guest_off_its_site_Å": 0.46, "largest_move_of_a_host_atom_Å": 0.97, "the_cell's_moment_μB": 2, "moment_on_the_guest_μB": 1.1, "highest_filled_orbital": {"eV": 0.05, "percent_on_the_guest": 0}, "lowest_empty_orbital": {"eV": 2.18, "percent_on_the_guest": 50}}, "-1": {"nearest_atoms_Å": {"O": [1.98, 1.99, 2.01, 2.01, 2.19, 2.24, 2.82], "Si": [2.66]}, "guest_off_its_site_Å": 0.42, "largest_move_of_a_host_atom_Å": 0.19, "the_cell's_moment_μB": 2, "moment_on_the_guest_μB": 1.09, "highest_filled_orbital": {"eV": 0.22, "percent_on_the_guest": 0}, "lowest_empty_orbital": {"eV": 2.04, "percent_on_the_guest": 46}}, "-2": {"nearest_atoms_Å": {"O": [2.07, 2.07, 2.15, 2.16, 2.35, 2.37, 2.58, 2.58]}, "guest_off_its_site_Å": 0.12, "largest_move_of_a_host_atom_Å": 0.21, "the_cell's_moment_μB": 1, "moment_on_the_guest_μB": 0.84, "highest_filled_orbital": {"eV": 0.29, "percent_on_the_guest": 17}, "lowest_empty_orbital": {"eV": 4.39, "percent_on_the_guest": 82}}, "-3": {"nearest_atoms_Å": {"O": [2.21, 2.21, 2.22, 2.22, 2.52, 2.52, 2.52, 2.52]}, "guest_off_its_site_Å": 0.01, "largest_move_of_a_host_atom_Å": 0.25, "the_cell's_moment_μB": 0, "highest_filled_orbital": {"eV": 4.08, "percent_on_the_guest": 88}, "lowest_empty_orbital": {"eV": 6.45, "percent_on_the_guest": 0}}}}, "DD-RSH-CAM": {"moments_and_shares": "Hirshfeld's and Voronoi's, in our DFT code", "nearest_atoms_of_the_replaced_atom_Å": {"O": [2.14, 2.14, 2.14, 2.14, 2.27, 2.27, 2.27, 2.27]}, "by_charge": {"+1": {"nearest_atoms_Å": {"O": [1.99, 1.99, 2.0, 2.05, 2.22, 2.74], "Si": [2.61]}, "guest_off_its_site_Å": 0.48, "largest_move_of_a_host_atom_Å": 1.04, "the_cell's_moment_μB": 2, "moment_on_the_guest_μB": 1.38, "highest_filled_orbital": {"eV": 0.05, "percent_on_the_guest": 0}, "lowest_empty_orbital": {"eV": 4.46, "percent_on_the_guest": 62}}, "-2": {"nearest_atoms_Å": {"O": [2.1, 2.1, 2.17, 2.18, 2.34, 2.35, 2.55, 2.55]}, "guest_off_its_site_Å": 0.11, "largest_move_of_a_host_atom_Å": 0.19, "the_cell's_moment_μB": 1, "moment_on_the_guest_μB": 0.93, "highest_filled_orbital": {"eV": 0.19, "percent_on_the_guest": 1}, "lowest_empty_orbital": {"eV": 7.99, "percent_on_the_guest": 0}}, "-3": {"nearest_atoms_Å": {"O": [2.24, 2.24, 2.24, 2.25, 2.51, 2.51, 2.51, 2.51]}, "guest_off_its_site_Å": 0.0, "largest_move_of_a_host_atom_Å": 0.24, "the_cell's_moment_μB": 0, "highest_filled_orbital": {"eV": 3.1, "percent_on_the_guest": 85}, "lowest_empty_orbital": {"eV": 7.96, "percent_on_the_guest": 0}}}}}, "structure": {"host": {"relaxed_in": "r²SCAN", "relaxed_by": "our DFT code", "origin_choice": 2, "cell": {"a": 6.623, "c": 5.988}, "sites": [["Zr", "4a", 0, 0.75, 0.125], ["Si", "4b", 0, 0.25, 0.375], ["O", "16h", 0, 0.066, 0.1958]], "starting_structure": "a measured one from the Crystallography Open Database"}, "defect_in_r²SCAN": {"supercell_vectors_Å": [[6.623, -6.623, 5.988], [6.623, 6.623, 5.988], [-6.623, -6.623, 5.988]], "the_16_nearest_atoms_from_the_guest_by_charge_Å": {"+1": [["O", -1.05, 0.01, 1.64], ["O", 0.17, -1.99, 0.02], ["O", -1.86, 0.05, -0.76], ["O", 1.41, 0.02, 1.49], ["O", 0.11, 2.06, -0.01], ["O", 1.66, 0.41, -1.39], ["Si", 0.25, 0.02, 2.64], ["O", 0.76, 1.1, -2.36], ["O", 0.08, -1.37, -2.5], ["Zr", -3.14, 0.04, 1.1], ["Si", 0.18, -3.22, 1.1], ["Si", 0.15, 3.27, 1.09], ["Si", 0.26, -0.15, -3.45], ["Si", -3.06, 0.02, -1.86], ["Zr", 3.56, 0.04, 1.22], ["Zr", 0.16, -3.29, -1.9]], "0, not settled": [["O", 2.01, 0.02, -0.02], ["O", -2.02, 0.02, -0.02], ["O", 0.0, -1.21, -1.62], ["O", 0.0, 1.25, -1.61], ["O", 0.0, -2.02, 0.75], ["O", 0.0, 2.07, 0.76], ["Si", 0.0, 0.03, -2.68], ["O", -1.3, 0.02, 2.47], ["O", 1.3, 0.02, 2.48], ["Si", 0.0, 0.03, 3.4], ["Si", 3.24, 0.02, -1.1], ["Si", -3.24, 0.02, -1.1], ["Zr", 0.0, -3.3, -1.09], ["Zr", 0.0, 3.34, -1.09], ["Si", 0.0, -3.21, 1.86], ["Si", 0.0, 3.27, 1.87]], "-1": [["O", 2.02, 0.01, -0.05], ["O", -2.02, 0.01, -0.05], ["O", 0.0, -1.21, -1.63], ["O", 0.0, 1.24, -1.62], ["O", 0.0, -2.03, 0.73], ["O", 0.0, 2.08, 0.74], ["Si", 0.0, 0.02, -2.69], ["O", -1.31, 0.02, 2.46], ["O", 1.31, 0.02, 2.46], ["Si", 0.0, 0.02, 3.36], ["Si", 3.25, 0.02, -1.12], ["Si", -3.25, 0.02, -1.12], ["Zr", 0.0, -3.3, -1.1], ["Zr", 0.0, 3.33, -1.09], ["Si", 0.0, -3.21, 1.84], ["Zr", 3.24, 0.02, 1.87]], "-2": [["O", 2.03, 0.0, -0.26], ["O", -2.03, 0.0, -0.26], ["O", 0.0, -2.06, 0.5], ["O", 0.0, 2.08, 0.5], ["O", 0.0, 1.29, -1.95], ["O", 0.0, -1.3, -1.98], ["O", 1.31, 0.0, 2.23], ["O", -1.31, 0.0, 2.23], ["Si", 0.0, 0.01, -2.9], ["Si", 0.0, 0.01, 3.13], ["Si", -3.24, 0.01, -1.34], ["Si", 3.24, 0.01, -1.34], ["Zr", 0.0, -3.25, -1.36], ["Zr", 0.0, 3.26, -1.36], ["Si", 0.0, -3.25, 1.6], ["Zr", 3.24, 0.01, 1.62]], "-3": [["O", 0.0, 2.14, 0.38], ["O", 2.14, -0.01, -0.37], ["O", -2.14, -0.01, -0.37], ["O", 0.0, -2.15, 0.38], ["O", 0.0, 1.32, -2.14], ["O", 1.33, -0.01, 2.15], ["O", 0.0, -1.34, -2.14], ["O", -1.33, -0.01, 2.14], ["Si", 0.0, -0.01, -3.0], ["Si", 0.0, -0.01, 3.01], ["Zr", 0.0, 3.22, -1.46], ["Zr", 3.23, -0.01, 1.47], ["Zr", -3.23, -0.01, 1.47], ["Zr", 0.0, -3.24, -1.46], ["Si", 0.0, 3.29, 1.49], ["Si", 3.3, -0.01, -1.48]]}}}, "notes": {"on all the methods": ["Charges from +1 to −3 were calculated, in a supercell of 96 atoms whose images lie 11.1 Å apart. There, at one mean-value k-point, away from Γ, VASP relaxed 67 defect structures with PBEsol, and then, with r²SCAN, the best at each charge that the defect held. A relaxation stops, often at its first step in the second functional, once it is predicted to gain under 4 meV more in the first or 8 meV in the second (16 after its first step), and that gain is counted. One that runs out of steps may have up to 50 meV left. The size correction (after Kumagai and Oba) uses a static permittivity of 11.9 to 12.6 by axis. Of the structures in PBEsol, 36 began from random distortions, at charges of +1, 0, −1, −2 and −3, and eleven of these came to no usable end. Where PBEsol left other forms near the best there, the lowest few were relaxed in r²SCAN too. Last, two in PBEsol began from the best structure of a nearby charge. That stage found no clearly lower state that is counted.", "With r²SCAN, VASP also ran the states that are stable or nearly so in a larger supercell, of 252 atoms whose images lie 14.5 Å apart, but not every run there finished and came to rest. So they all keep the first cell's energies.", "The search didn't go past a charge of +1, at which two O are bonded to each other. Such a state can often take a further hole, so a higher charge may be stable.", "Only the nearest neighbours are listed, so longer bonds may be left out.", "Every value leaves out spin–orbit coupling, which in r²SCAN hardly changes the host's gap.", "The host was relaxed with its symmetry kept. On a coarser k-mesh that both codes took, VASP's gap with the supercell's PAW files differs from our DFT code's in HSE06 by +0.007 eV (+0.1%), and in DD-RSH-CAM by +0.024 eV (+0.3%).", "DD-RSH-CAM's share of exact exchange comes from the electronic permittivity in r²SCAN, and wasn't made self-consistent. Fitted to the screening in the random-phase approximation on r²SCAN's bands, its inverse range is 1.47 Å⁻¹.", "The search can still miss a lower structure. In 91 settled defects of a random sample, twelve further random starting structures at each charge that they held lowered the least energy at some Fermi level by over 0.1 eV in 11, in r²SCAN's first supercell. The median of those falls was 0.4 eV (17% of the gap), and the largest 1.9 eV. Counting unstable charges too, 27 of 424 states fell by over 0.1 eV. This record's values include no such further random structures.", "To scale any error here, 0.1 eV is 1.6% of this crystal's gap in HSE06. The tests and other runs of ours that the methods' notes cite mostly used earlier builds of the programs."], "on r²SCAN": ["Aligned by the mean electrostatic potential, HSE06's valence-band top lies 0.82 eV below r²SCAN's, and its conduction-band bottom 0.40 eV above r²SCAN's, whose gap is 5.23 eV with the supercell's settings. Unless it is said below, a deep level stays put while those edges move, so its depth changes by that edge's shift.", "At a charge of −3, it has 8 O at 2.17 to 2.52 Å, where Zr had 8 O at 2.14 to 2.27 Å. At a charge of −2, with one unpaired electron and 77% of the atoms' spin on one Cu, it has 6 O at 2.05 to 2.37 Å, where Zr had 8 O at 2.14 to 2.27 Å (of which 2 O are now 2.59 Å away). At a charge of −1, with two unpaired electrons and 51% of the atoms' spin on one Cu, it has 6 O at 2.02 to 2.21 Å, where Zr had 8 O at 2.14 to 2.27 Å (of which 2 O are now 2.79 Å away), and lies 0.4 Å off the site. At a charge of 0, with three unpaired electrons and 34% of the atoms' spin on one Cu, it has 6 O at 2.02 to 2.21 Å, where Zr had 8 O at 2.14 to 2.27 Å (of which 2 O are now 2.80 Å away), and lies 0.4 Å off the site. At a charge of +1, with two unpaired electrons and 51% of the atoms' spin on one Cu, it has 6 O at 1.95 to 2.20 Å, where Zr had 8 O at 2.14 to 2.27 Å (of which 2 O are now 2.72 to 2.86 Å away), and lies 0.4 Å off the site, and one O atom has moved 0.9 Å off its site, and two O have formed a bond of 1.50 Å.", "At a charge of −1 the defect can capture an electron from the conduction-band bottom, which frees 4.34 eV. The atoms then move, by 2.4 amu^½ Å in mass-weighted distance, and give 0.93 eV to phonons, so the emission peaks at 3.42 eV. Of that relaxation, 0.35 eV is the correction for the cell's size, mostly for the ions' polarisation beyond it. The motion and its forces are only those within the cell. By the forces that set off that motion, the phonons' mean energy is 71 meV, and so the Huang–Rhys factor is 13. That makes the band 0.60 eV wide at half its height in the cold, and 0.64 eV at 300 K. The two states' parabolas cross 3.2 eV up, which is the classical barrier to capture without light. Any error in HSE06's gap passes into these energies. Stiff modes rule the phonons' mean energy, so the Huang–Rhys factor is a lower bound. This isn't the light of a transition within Cu's own d or f shells, which wasn't calculated. The electron is taken from its band's edge, though by this method it first traps itself in this crystal, by 0.57 eV, which would lower the zero-phonon line by as much. In our tests of an earlier version of this method in GaN, emission peaks were 0.15 to 0.9 eV too low, or 4 to 26% of its gap.", "Where Cu has a partly filled d or f shell, its levels are less sure, since r²SCAN misplaces such a shell.", "These numbers aren't settled, and are only for information. With the Fermi level at the valence-band top, the formation energy came out at 4.92 eV at a charge of 0. Counted from the valence-band top, the runs put the level (+1/0) at 0.71 eV and the level (0/−1) at 1.14 eV.", "O₂ is taken as no richer than at 1000 K and 1 bar, and all else is at 0 K. With the Fermi level less than 2.37 eV below the conduction-band bottom its energy is below zero, so it would form until it had pushed the Fermi level back.", "The energy at a charge of 0 and the levels beside it aren't settled, since they turn on whether one of its orbitals shifts with a band edge from r²SCAN to HSE06. The size correction reaches 1.8 eV, so the energy at a charge of −3 is less sure. HSE06 often makes so wide a gap too narrow, by a few tenths of an eV or, in the widest, by over 2 eV, so levels may lie further from one edge or both than is given, and one just inside the true gap may be missed. The edges' error also passes into the formation energies of charged states, and of those with a shallow or localised carrier.", "The chemical potentials rest on energies at 0 K in r²SCAN, by our DFT code, of the elements, the host and any competing phases, each relaxed within its symmetry and searched for lower magnetic states in small cells. Those phases were picked from lists of known and predicted crystals by earlier calculations and learned potentials' estimates, so one may have been missed. Unmeasured cells that seem to be only the host with a little of the guest weren't counted."], "on HSE06": ["Our DFT code then relaxed the perfect cell and five of the defect's structures in HSE06, on the same lattice. The perfect cell's atoms moved by up to 0.01 Å, which gained 0.01 eV, and the defect's structures were given the same moves beforehand. The valence-band top and the gap of 6.46 eV are HSE06's by our DFT code for the crystal's own cell, whose atoms were relaxed likewise, but on a k-mesh and with its symmetry kept. That widened the gap by 0.01 eV.", "At each structure's end our DFT code searched for a lower electronic state, with the net spin free. The atoms were held in that search, so it can miss a state that is lower only once they have moved. For the states that count it found none more than 0.03 eV lower.", "As the Fermi level rises through the gap, the defect's charge goes from +1 to −1, then −2, then −3. (+1/−1) lies 1.06 eV above the valence-band top and 5.40 eV below the conduction-band bottom. It takes more than one electron at once (negative U), and there the charge 0 lies 0.25 eV higher. (−1/−2) lies 1.46 eV above the valence-band top and 5.00 eV below the conduction-band bottom. (−2/−3) lies 4.95 eV above the valence-band top and 1.51 eV below the conduction-band bottom.", "Counting from the valence-band top, the study from r²SCAN's energies, in HSE06's gap of 6.45 eV on r²SCAN's structure, has (+1/0) at 0.71 eV; (0/−1) at 1.14 eV; (−1/−2) at 2.10 eV; (−2/−3) at 4.89 eV. Not all of that study's levels are settled.", "At a charge of −3, it has 8 O at 2.21 to 2.52 Å, where Zr had 8 O at 2.14 to 2.27 Å. At a charge of −2, with one unpaired electron and 84% of the atoms' spin on one Cu, it has 6 O at 2.07 to 2.37 Å, where Zr had 8 O at 2.14 to 2.27 Å (of which 2 O are now 2.58 Å away). At a charge of −1, with two unpaired electrons and 55% of the atoms' spin on one Cu, it has 6 O at 1.98 to 2.24 Å, where Zr had 8 O at 2.14 to 2.27 Å (of which 2 O are now 2.82 Å away), and lies 0.4 Å off the site.", "The defect's own relaxation in HSE06 gained 0.06 eV at +1, 0.09 eV at 0, 0.02 eV at −1, 0.01 eV at −2 and 0.03 eV at −3.", "At a charge of −3 the defect can capture a hole from the valence-band top, which frees 4.95 eV. The atoms then move, by 1.9 amu^½ Å in mass-weighted distance, and give 1.01 eV to phonons, so the emission peaks at 3.94 eV. Of that relaxation, 0.34 eV is the correction for the cell's size, mostly for the ions' polarisation beyond it. The motion and its forces are only those within the cell. By the forces that set off that motion, the phonons' mean energy is 78 meV, and so the Huang–Rhys factor is 13. That makes the band 0.66 eV wide at half its height in the cold, and 0.69 eV at 300 K. The two states' parabolas cross 3.9 eV up, which is the classical barrier to capture without light. Any error in HSE06's gap passes into these energies. Stiff modes rule the phonons' mean energy, so the Huang–Rhys factor is a lower bound. This isn't the light of a transition within Cu's own d or f shells, which wasn't calculated. This hybrid's light, as it's calculated here, wasn't checked against measurement.", "Where Cu has a partly filled d or f shell, its levels are less sure, since its starting structures and spins come from semilocal functionals, and a hybrid too can misplace such a shell.", "HSE06 often makes so wide a gap too narrow, by a few tenths of an eV or, in the widest, by over 2 eV, so levels may lie further from one edge or both than is given, and one just inside the true gap may be missed."], "on DD-RSH-CAM": ["Our DFT code then relaxed the perfect cell and five of the defect's structures in DD-RSH-CAM, on the same lattice. The perfect cell's atoms moved by up to 0.01 Å, which gained 0.12 eV, and the defect's structures were given the same moves beforehand. The valence-band top and the gap of 8.00 eV are DD-RSH-CAM's by our DFT code for the crystal's own cell, whose atoms were relaxed likewise, but on a k-mesh and with its symmetry kept. That narrowed the gap by 0.01 eV. DD-RSH-CAM's share of exact exchange falls from 100% at short range to 26% at long range, which is the inverse of the crystal's electronic permittivity, and is half way between at 0.3 Å. Where a band edge is made of d levels whose shell isn't full, DD-RSH-CAM's gap can be far too wide: by 1 to 3 eV in the monoxides from MnO to NiO (Liu et al., 2020, J. Phys.: Condens. Matter 32, 015502). In our tests it is 0.7 eV too wide in TiO₂, whose shell is empty, and in LiCoO₂, whose cobalt has no moment, it is 6.5 eV where HSE06 gives 4.2.", "At each structure's end our DFT code searched for a lower electronic state, with the net spin free. The atoms were held in that search, so it can miss a state that is lower only once they have moved. For the states that count it found none more than 0.03 eV lower.", "As the Fermi level rises through the gap, the defect's charge goes from +1 to −2, then −3. (+1/−2) lies 2.01 eV above the valence-band top and 5.99 eV below the conduction-band bottom. It takes more than one electron at once (negative U), and there the charge 0 lies 0.19 eV higher and −1 lies 0.20 eV higher. (−2/−3) lies 6.80 eV above the valence-band top and 1.20 eV below the conduction-band bottom.", "Counting from the valence-band top, the study from r²SCAN's energies, in HSE06's gap of 6.4 eV, has (+1/0) at 0.71 eV; (0/−1) at 1.14 eV; (−1/−2) at 2.10 eV; (−2/−3) at 4.89 eV. That puts (+1/0) 5.74 eV, (0/−1) 5.31 eV, (−1/−2) 4.34 eV and (−2/−3) 1.56 eV below HSE06's conduction-band bottom. Not all of that study's levels are settled.", "At a charge of −3, it has 8 O at 2.24 to 2.51 Å, where Zr had 8 O at 2.15 to 2.26 Å. At a charge of −2, with one unpaired electron and 92% of the atoms' spin on one Cu, it has 8 O at 2.10 to 2.55 Å, where Zr had 8 O at 2.15 to 2.26 Å.", "The defect's own relaxation in DD-RSH-CAM gained 0.22 eV at +1, 0.51 eV at 0, 0.07 eV at −1, 0.05 eV at −2 and 0.11 eV at −3.", "The following capture's numbers are only for information, and aren't settled, since one of its two states isn't counted as stable. At a charge of +1 the defect can capture an electron from the conduction-band bottom, which frees 5.80 eV. The atoms then move, by 6.8 amu^½ Å in mass-weighted distance, and give 5.06 eV to phonons, so the emission peaks at 0.74 eV. Of that relaxation, 0.31 eV is the correction for the cell's size, mostly for the ions' polarisation beyond it. The motion and its forces are only those within the cell. Any error in DD-RSH-CAM's gap passes into these energies. So this capture's relaxation may include a step from one well to another, which one pair of parabolas doesn't describe, and no phonon energy, Huang–Rhys factor, barrier or width is given. This capture is at the level (+1/0), 2.20 eV above the valence-band top and 5.80 eV below the conduction-band bottom. That isn't among the levels above, since the state at a charge of 0 misses being stable by 0.19 eV where it comes nearest. In that state, with three unpaired electrons and 72% of the atoms' spin on one Cu and one O, it has 6 O at 1.93 to 2.27 Å, where Zr had 8 O at 2.15 to 2.26 Å (of which 2 O are now 2.75 to 2.95 Å away), and lies 0.5 Å off the site.", "Where Cu has a partly filled d or f shell, its levels are less sure, since its starting structures and spins come from semilocal functionals, and a hybrid too can misplace such a shell."]}, "run_times": ["HSE06 single point, with a search for lower states, in our DFT code, 2 runs (96 atoms): 385 to 1,802 s each on 8 vCPUs (AMD EPYC, Intel Xeon).", "HSE06 relaxation, with a search for lower states, in our DFT code, 6 runs (96 atoms): 219 to 3,765 s each on 8 vCPUs (AMD EPYC, Intel Xeon).", "HSE06 band edges of the host in our DFT code (12 atoms): 14 s on 16 vCPUs (AMD EPYC).", "HSE06 relaxation of the host's own cell in our DFT code (12 atoms): 37 s on 8 vCPUs (Intel Xeon).", "HSE06 band edges of the host in our DFT code (12 atoms): 145 s on 8 vCPUs (Intel Xeon).", "DD-RSH-CAM single point, with a search for lower states, in our DFT code, 2 runs (96 atoms): 680 to 3,522 s each on 8 vCPUs (AMD EPYC, Intel Xeon).", "DD-RSH-CAM relaxation, with a search for lower states, in our DFT code, 7 runs (96 atoms): 500 to 9,121 s each on 8 vCPUs (AMD EPYC, Intel Xeon).", "DD-RSH-CAM band edges of the host in our DFT code (12 atoms): 18 s on 16 vCPUs (AMD EPYC).", "DD-RSH-CAM relaxation of the host's own cell in our DFT code (12 atoms): 68 s on 8 vCPUs (AMD EPYC).", "DD-RSH-CAM band edges of the host in our DFT code (12 atoms): 216 s on 8 vCPUs (Intel Xeon).", "HSE06 single point of a reference in our DFT code, 2 runs (1 to 2 atoms): 38 to 41 s each on 8 vCPUs (AMD EPYC).", "r²SCAN single point, with a search for lower states, in our DFT code, 6 runs (96 atoms): 43 to 177 s each on 8 vCPUs (AMD EPYC, Intel Xeon).", "r²SCAN single point of a reference in our DFT code, 2 runs (1 to 2 atoms): 4 to 8 s each on 8 vCPUs (AMD EPYC).", "G₀W₀ of the host in our DFT code (12 atoms): 8 s on 16 vCPUs (AMD EPYC).", "G₀W₀ of a doped supercell in our DFT code (96 atoms): 107 s on 16 vCPUs (Intel Xeon)."]}